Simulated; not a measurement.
{"series": "Wet etching by water, with 3 further water molecules: Si–H, with H or SiH₃ on the centre", "what_changes": "the number of SiH₃ groups on the centre", "about": "These values are gathered from the members' own records, and the series may have further members that aren't given here. A pair of members is compared in the methods that have both. The methods disagree on it if two put it in opposite orders, each by more than any stated margin, and it's otherwise too close to tell if one is within that margin. Signs are counted likewise. A percentage is null where the mean size is within the margin. Agreement between methods doesn't show that they're right.", "quantities": [{"quantity": "the free-energy barrier at 25 °C, in kJ/mol, as the largest rise from the separate reactants, their complex or an intermediate", "methods_and_checks": ["Each cluster is a free molecule, whose name gives the bond that breaks after a dash, or as atoms 1 and 2 of its SMILES, and one step's rate isn't a film's etch rate. The functionals' values are def2-TZVPD single points by PySCF 2.15.1, in SMD water unless another continuum is named, on B3LYP-D4's structures, which a learned potential proposed, and with B3LYP-D4's vibrations. Any CCSD(T) is Psi4 1.11's DLPNO, with MP2's correction to the basis limit and ωB97M-V's solvation. The separate reactants are the cluster alone, and the etchant with its waters, each at 1 mol/L but for water, which is pure. Every method's barrier is along the path whose top is the lowest found by ωB97M-V, though it may start from a minimum beside that path, and every method's highest free energy is on that same path, which needn't be the lowest by the other methods. These calculations missed their check against measurements. ωB97M-V's barriers are 13 kJ/mol (17%) off on average for molecules in water, and order 49 of 53 clearly different pairs rightly, but its differences are about as far off as the measured ones are large. Against films' etch rates it's 27 kJ/mol (30%) off for Si, Ge and their compounds, and 44 (54%) too low for metals' oxides. It orders only 24 of 35 clear pairs of films rightly, and wrongly makes nitride faster than silica in dilute HF, and Ge slower than Si in H₂O₂."], "members": [{"member": "SiH₃–H", "note": "Direct.", "ωB97M-V": 130.1, "PBE0-D3(BJ)": 117.8, "r²SCAN-D4": 110.5, "LC-ωPBE-D3(BJ)": 126.4, "CCSD(T)": 144.6, "ωB97M-V in C-PCM": 137.9}, {"member": "SiH₂(SiH₃)–H", "note": "Direct.", "ωB97M-V": 129.6, "PBE0-D3(BJ)": 119.1, "r²SCAN-D4": 111.9, "LC-ωPBE-D3(BJ)": 127.1, "CCSD(T)": 145.9, "ωB97M-V in C-PCM": 139.1}, {"member": "SiH(SiH₃)₂–H", "note": "Associative.", "ωB97M-V": 127.8, "PBE0-D3(BJ)": 118.0, "r²SCAN-D4": 110.8, "LC-ωPBE-D3(BJ)": 125.9, "CCSD(T)": 145.0, "ωB97M-V in C-PCM": 137.3}, {"member": "Si(SiH₃)₃–H", "note": "Associative.", "ωB97M-V": 145.2, "PBE0-D3(BJ)": 131.3, "r²SCAN-D4": 123.5, "LC-ωPBE-D3(BJ)": 146.7, "CCSD(T)": 160.9, "ωB97M-V in C-PCM": 155.5}], "agreement": {"margin": 4.0, "all methods": {"on_each_member's_sign": {"agree": 4, "disagree": 0}, "on_each_pair's_order": {"agree": 3, "disagree": 0, "too_close_to_tell": 3}}, "PBE0-D3(BJ) against ωB97M-V": {"on_each_member's_sign": {"agree": 4, "disagree": 0}, "on_each_pair's_order": {"agree": 3, "disagree": 0, "too_close_to_tell": 3}, "mean_difference": -11.6, "mean_absolute_difference_as_percent_of_the_mean_size": 8.7, "mean_absolute_difference_in_changes_between_members_as_percent_of_their_mean_size": 26.8}, "r²SCAN-D4 against ωB97M-V": {"on_each_member's_sign": {"agree": 4, "disagree": 0}, "on_each_pair's_order": {"agree": 3, "disagree": 0, "too_close_to_tell": 3}, "mean_difference": -19.0, "mean_absolute_difference_as_percent_of_the_mean_size": 14.3, "mean_absolute_difference_in_changes_between_members_as_percent_of_their_mean_size": 30.4}, "LC-ωPBE-D3(BJ) against ωB97M-V": {"on_each_member's_sign": {"agree": 4, "disagree": 0}, "on_each_pair's_order": {"agree": 3, "disagree": 0, "too_close_to_tell": 3}, "mean_difference": -1.65, "mean_absolute_difference_as_percent_of_the_mean_size": 1.8, "mean_absolute_difference_in_changes_between_members_as_percent_of_their_mean_size": 30.7}, "CCSD(T) against ωB97M-V": {"on_each_member's_sign": {"agree": 4, "disagree": 0}, "on_each_pair's_order": {"agree": 3, "disagree": 0, "too_close_to_tell": 3}, "mean_difference": 15.9, "mean_absolute_difference_as_percent_of_the_mean_size": 12.0, "mean_absolute_difference_in_changes_between_members_as_percent_of_their_mean_size": 16.5}, "ωB97M-V in C-PCM against ωB97M-V": {"on_each_member's_sign": {"agree": 4, "disagree": 0}, "on_each_pair's_order": {"agree": 3, "disagree": 0, "too_close_to_tell": 3}, "mean_difference": 9.28, "mean_absolute_difference_as_percent_of_the_mean_size": 7.0, "mean_absolute_difference_in_changes_between_members_as_percent_of_their_mean_size": 14.2}}}, {"quantity": "the path's highest free energy above the separate reactants at 25 °C, in kJ/mol", "methods_and_checks": ["Each cluster is a free molecule, whose name gives the bond that breaks after a dash, or as atoms 1 and 2 of its SMILES, and one step's rate isn't a film's etch rate. The functionals' values are def2-TZVPD single points by PySCF 2.15.1, in SMD water unless another continuum is named, on B3LYP-D4's structures, which a learned potential proposed, and with B3LYP-D4's vibrations. Any CCSD(T) is Psi4 1.11's DLPNO, with MP2's correction to the basis limit and ωB97M-V's solvation. The separate reactants are the cluster alone, and the etchant with its waters, each at 1 mol/L but for water, which is pure. Every method's barrier is along the path whose top is the lowest found by ωB97M-V, though it may start from a minimum beside that path, and every method's highest free energy is on that same path, which needn't be the lowest by the other methods. These calculations missed their check against measurements. ωB97M-V's barriers are 13 kJ/mol (17%) off on average for molecules in water, and order 49 of 53 clearly different pairs rightly, but its differences are about as far off as the measured ones are large. Against films' etch rates it's 27 kJ/mol (30%) off for Si, Ge and their compounds, and 44 (54%) too low for metals' oxides. It orders only 24 of 35 clear pairs of films rightly, and wrongly makes nitride faster than silica in dilute HF, and Ge slower than Si in H₂O₂."], "members": [{"member": "SiH₃–H", "ωB97M-V": 130.1, "PBE0-D3(BJ)": 117.8, "r²SCAN-D4": 110.5, "LC-ωPBE-D3(BJ)": 126.4, "CCSD(T)": 144.6, "ωB97M-V in C-PCM": 137.9}, {"member": "SiH₂(SiH₃)–H", "ωB97M-V": 129.6, "PBE0-D3(BJ)": 119.1, "r²SCAN-D4": 111.9, "LC-ωPBE-D3(BJ)": 127.1, "CCSD(T)": 145.9, "ωB97M-V in C-PCM": 139.1}, {"member": "SiH(SiH₃)₂–H", "ωB97M-V": 127.8, "PBE0-D3(BJ)": 118.0, "r²SCAN-D4": 110.8, "LC-ωPBE-D3(BJ)": 125.9, "CCSD(T)": 145.0, "ωB97M-V in C-PCM": 137.3}, {"member": "Si(SiH₃)₃–H", "ωB97M-V": 145.2, "PBE0-D3(BJ)": 131.3, "r²SCAN-D4": 123.5, "LC-ωPBE-D3(BJ)": 146.7, "CCSD(T)": 160.9, "ωB97M-V in C-PCM": 155.5}], "agreement": {"margin": 4.0, "all methods": {"on_each_member's_sign": {"agree": 4, "disagree": 0}, "on_each_pair's_order": {"agree": 3, "disagree": 0, "too_close_to_tell": 3}}, "PBE0-D3(BJ) against ωB97M-V": {"on_each_member's_sign": {"agree": 4, "disagree": 0}, "on_each_pair's_order": {"agree": 3, "disagree": 0, "too_close_to_tell": 3}, "mean_difference": -11.6, "mean_absolute_difference_as_percent_of_the_mean_size": 8.7, "mean_absolute_difference_in_changes_between_members_as_percent_of_their_mean_size": 26.8}, "r²SCAN-D4 against ωB97M-V": {"on_each_member's_sign": {"agree": 4, "disagree": 0}, "on_each_pair's_order": {"agree": 3, "disagree": 0, "too_close_to_tell": 3}, "mean_difference": -19.0, "mean_absolute_difference_as_percent_of_the_mean_size": 14.3, "mean_absolute_difference_in_changes_between_members_as_percent_of_their_mean_size": 30.4}, "LC-ωPBE-D3(BJ) against ωB97M-V": {"on_each_member's_sign": {"agree": 4, "disagree": 0}, "on_each_pair's_order": {"agree": 3, "disagree": 0, "too_close_to_tell": 3}, "mean_difference": -1.65, "mean_absolute_difference_as_percent_of_the_mean_size": 1.8, "mean_absolute_difference_in_changes_between_members_as_percent_of_their_mean_size": 30.7}, "CCSD(T) against ωB97M-V": {"on_each_member's_sign": {"agree": 4, "disagree": 0}, "on_each_pair's_order": {"agree": 3, "disagree": 0, "too_close_to_tell": 3}, "mean_difference": 15.9, "mean_absolute_difference_as_percent_of_the_mean_size": 12.0, "mean_absolute_difference_in_changes_between_members_as_percent_of_their_mean_size": 16.5}, "ωB97M-V in C-PCM against ωB97M-V": {"on_each_member's_sign": {"agree": 4, "disagree": 0}, "on_each_pair's_order": {"agree": 3, "disagree": 0, "too_close_to_tell": 3}, "mean_difference": 9.28, "mean_absolute_difference_as_percent_of_the_mean_size": 7.0, "mean_absolute_difference_in_changes_between_members_as_percent_of_their_mean_size": 14.2}}}, {"quantity": "the free energy of the whole reaction with the neutral reagent, between separate molecules with no explicit water at 25 °C, in kJ/mol", "methods_and_checks": ["Each cluster is a free molecule, whose name gives the bond that breaks after a dash, or as atoms 1 and 2 of its SMILES, and one step's rate isn't a film's etch rate. The functionals' values are def2-TZVPD single points by PySCF 2.15.1, in SMD water unless another continuum is named, on B3LYP-D4's structures, which a learned potential proposed, and with B3LYP-D4's vibrations. Any CCSD(T) is Psi4 1.11's DLPNO, with MP2's correction to the basis limit and ωB97M-V's solvation. The separate reactants are the cluster alone, and the etchant with its waters, each at 1 mol/L but for water, which is pure.", "Against eight measured equilibria, ωB97M-V's net reactions are 28 kJ/mol (109%) too favourable for the four in which HF replaces a borate's OH, and 6 (47%) off on average for the rest."], "members": [{"member": "SiH₃–H", "ωB97M-V": -55.1, "PBE0-D3(BJ)": -47.9, "r²SCAN-D4": -58.9, "LC-ωPBE-D3(BJ)": -51.0, "CCSD(T)": -54.7, "ωB97M-V in C-PCM": -62.5}, {"member": "SiH₂(SiH₃)–H", "ωB97M-V": -48.6, "PBE0-D3(BJ)": -41.0, "r²SCAN-D4": -51.8, "LC-ωPBE-D3(BJ)": -44.6, "CCSD(T)": -47.4, "ωB97M-V in C-PCM": -56.1}, {"member": "SiH(SiH₃)₂–H", "ωB97M-V": -41.3, "PBE0-D3(BJ)": -34.7, "r²SCAN-D4": -45.9, "LC-ωPBE-D3(BJ)": -37.4, "CCSD(T)": -39.3, "ωB97M-V in C-PCM": -48.6}, {"member": "Si(SiH₃)₃–H", "ωB97M-V": -34.3, "PBE0-D3(BJ)": -27.4, "r²SCAN-D4": -38.5, "LC-ωPBE-D3(BJ)": -30.3, "CCSD(T)": -31.4, "ωB97M-V in C-PCM": -41.6}], "agreement": {"margin": 4.0, "all methods": {"on_each_member's_sign": {"agree": 4, "disagree": 0}, "on_each_pair's_order": {"agree": 6, "disagree": 0}}, "PBE0-D3(BJ) against ωB97M-V": {"on_each_member's_sign": {"agree": 4, "disagree": 0}, "on_each_pair's_order": {"agree": 6, "disagree": 0}, "mean_difference": 7.07, "mean_absolute_difference_as_percent_of_the_mean_size": 15.8, "mean_absolute_difference_in_changes_between_members_as_percent_of_their_mean_size": 4.7}, "r²SCAN-D4 against ωB97M-V": {"on_each_member's_sign": {"agree": 4, "disagree": 0}, "on_each_pair's_order": {"agree": 6, "disagree": 0}, "mean_difference": -3.95, "mean_absolute_difference_as_percent_of_the_mean_size": 8.8, "mean_absolute_difference_in_changes_between_members_as_percent_of_their_mean_size": 6.6}, "LC-ωPBE-D3(BJ) against ωB97M-V": {"on_each_member's_sign": {"agree": 4, "disagree": 0}, "on_each_pair's_order": {"agree": 6, "disagree": 0}, "mean_difference": 4.0, "mean_absolute_difference_as_percent_of_the_mean_size": 8.9, "mean_absolute_difference_in_changes_between_members_as_percent_of_their_mean_size": 0.9}, "CCSD(T) against ωB97M-V": {"on_each_member's_sign": {"agree": 4, "disagree": 0}, "on_each_pair's_order": {"agree": 6, "disagree": 0}, "mean_difference": 1.62, "mean_absolute_difference_as_percent_of_the_mean_size": 3.6, "mean_absolute_difference_in_changes_between_members_as_percent_of_their_mean_size": 11.9}, "ωB97M-V in C-PCM against ωB97M-V": {"on_each_member's_sign": {"agree": 4, "disagree": 0}, "on_each_pair's_order": {"agree": 6, "disagree": 0}, "mean_difference": -7.38, "mean_absolute_difference_as_percent_of_the_mean_size": 16.5, "mean_absolute_difference_in_changes_between_members_as_percent_of_their_mean_size": 1.0}}}]}